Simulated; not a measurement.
{"formula": "KSnF5", "space_group": "C2/c", "property": "Mössbauer parameters", "of": {"nucleus": "119Sn"}, "method": {"name": "r²SCAN", "program": "dft", "known_error": "In our tests its isomer shifts missed 27 measured ones by 0.12 mm/s on average, and its splittings were typically a quarter off, and too large for tin(II)."}, "notes": ["The parameters are for atoms at rest. Velocities are for the γ ray of 23.87 keV. The splitting has the sign of eQVzz, for the excited level's tabulated quadrupole moment Q of −132 mb (Stone, IAEA, INDC(NDS)-0833, 2021).", "The isomer shift is against CaSnO₃ or SnO₂, from the density at the nucleus by a straight line that is fitted to the measured shifts of 27 sites. How well it ranks similar crystals hasn't been tested.", "Spin–orbit coupling is left out, which can move the gradients at and beside Sn. In our tests it moved some heavy elements' by next to nothing, and Bi's in Bi₂Se₃ by over half.", "The remaining notes are on the crystal's structure and ground state.", "The gap of a halide in r²SCAN is typically 25 to 35% too narrow, by our tests."], "caution": "The crystal's structure or ground state is in some doubt; see the notes after the results.", "values": {"sites": {"Sn": {"isomer_shift_mm_per_s": -0.22, "quadrupole_splitting_mm_per_s": -1.79, "Vzz_1e21_V_per_m2": 21.4, "asymmetry": 0.24, "Vzz_axis": "towards a neighbouring F"}}}, "structure": {"cell": {"a": 9.901, "b": 7.305, "c": 8.177, "beta": 114.51}, "sites": [["K", "4e", 0, 0.4751, 0.25], ["Sn", "4a", 0, 0, 0], ["F", "4e", 0, 0.0409, 0.25], ["F", "8f", 0.0086, 0.2654, 0.9799], ["F", "8f", 0.2137, 0.012, 0.6085]], "relaxed_in": "r²SCAN", "starting_structure": "a calculated one from the Alexandria database"}, "ground_state": {"method": "r²SCAN", "program": "dft", "energy_above_hull_meV_per_atom": 10, "magnetic_order": "none"}, "notes_on_the_results": {"notes": ["By Löwdin's projections, Sn's valence shell holds 0.71 s and 1.18 p electrons, of which the p orbital along the axis of Vzz holds 0.39 electrons, and the two across it 0.39 each on average. These counts move charge from anions to cations, so they compare only between sites with like neighbours, and to about 0.03 electron. In our tests an imbalance of under 0.2 electron followed the gradient poorly. In a few test crystals an s electron was worth about +3.6 mm/s of shift, and a p electron −0.4.", "The remaining notes are on the crystal's structure and ground state.", "The crystal lies 10 meV per atom above another structure of this formula, one from our own calculations in space group P-1."]}, "run_times": {"this_property": ["r²SCAN single point with electric field gradients (14 atoms, 144 k-points): 29 s on 4 vCPUs (Intel Xeon).", "r²SCAN single point (14 atoms, 144 k-points): 40 s on 4 vCPUs (Intel Xeon).", "Together these used 4.6 vCPU-minutes."]}}